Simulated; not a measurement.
{"formula": "KTcH2Br8", "space_group": "P-1", "property": "Bader charges", "method": {"name": "r²SCAN+rVV10, with Bader's analysis of the density", "program": "our DFT code", "known_error": "In our tests on over 100 crystals, our DFT code's and VASP's mean charges of an element differed by 0.01 e in the median, and by about 0.3 e at most, in perchlorates, where our DFT code's match a calculation with all the electrons."}, "notes": ["Sites are numbered by element in the order of the structure's list, and are given only where an element's atoms differ by 0.05 e or more.", "A Bader charge is not an oxidation state: in a salt it's usually smaller, and in an alloy it also counts how the atoms share the space.", "Our own script averages the atoms' charges, and gives any maximum of the density on a bond between two like atoms of a non-metal or metalloid to those atoms.", "The remaining notes are on the crystal's structure and ground state.", "Without a U, the gap in r²SCAN+rVV10 of a compound with moments on an open d shell can be several times too narrow.", "r²SCAN+rVV10 can choose the wrong magnetic order, or give one to a crystal that really has none."], "values": {"mean_charges_e": {"K": 0.86, "Tc": 1.42, "H": 0.22, "Br": -0.34}, "charges_of_unlike_sites_e": {"Br1": -0.47, "Br2": -0.45, "Br3": -0.18, "Br4": -0.26}, "mean_basin_volumes_Å3": {"K": 22.0, "Tc": 13.7, "H": 4.9, "Br": 37.8}}, "structure": {"cell": {"a": 6.318, "b": 7.588, "c": 7.934, "alpha": 70.36, "beta": 85.97, "gamma": 86.06}, "sites": [["K", "1a", 0, 0, 0], ["Tc", "1g", 0, 0.5, 0.5], ["H", "2i", 0.3158, 0.306, 0.1574], ["Br", "2i", 0.1306, 0.5578, 0.1786], ["Br", "2i", 0.1517, 0.1721, 0.5789], ["Br", "2i", 0.3398, 0.6097, 0.563], ["Br", "2i", 0.422, 0.1348, 0.1409]], "relaxed_in": "r²SCAN+rVV10", "starting_structure": "a calculated one from the Alexandria database"}, "ground_state": {"method": "r²SCAN+rVV10", "program": "our DFT code", "energy_above_hull_meV_per_atom": 68, "magnetic_order": "antiferromagnetic"}, "notes_on_the_results": {"notes": ["The basins leave out 3% of the cell, where the density is under 0.001 electrons per bohr³."]}, "run_times": {"this_property": ["Our DFT code, r²SCAN+rVV10 single point with Bader charges (24 atoms, 60 k-points, spin-polarised): 65 s on 16 vCPUs (Intel Xeon)."]}}